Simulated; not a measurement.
{"formula": "Co2FeGe", "space_group": "P4/mmm", "property": "relaxed structure and formation energy", "method": {"name": "r²SCAN", "program": "dft", "known_error": "On magnetic metals in our tests, it missed measured formation enthalpies by 0.08 eV per atom and volumes by 2% on average. Its competing phases and elements may have used one too. Put on one zero, their energies agreed within 0.13 meV per atom in nine of ten, but about one magnetic run in fifty ended in another state."}, "notes": ["A learned potential took the relaxation's first steps, and DFT finished it. No distortion of lower symmetry was looked for, except any that an order of spins or orbitals brings, so the crystal may be unstable against one.", "The hull is built from a list of measured and predicted phases of these elements, in the same method. Most of those were relaxed by a learned potential and then loosely by DFT, which in a few left the potential's cell as it was.", "In our tests the cohesive energies of 22 transition metals missed by 0.4 eV per atom on average, and a compound carries its elements' errors in proportion.", "The states at the Fermi level are averaged over about 0.1 eV.", "r²SCAN puts the magnetic metals Cr, Fe and Co too low in energy beside many of their compounds, so one that has been made can seem unstable, most of all where that element is among its competing phases. In our tests, the formation energies of CoSb, Co₂P, Zr₂Co, HfCo₂, FeGe, FeSi and Cr₃Si lay about 0.1 to 0.2 eV per atom above measured ones, but those of Pt's alloys with Cr or Fe (CrPt₃, FePt, FePt₃ and Fe₃Pt) lay about as far below.", "r²SCAN can give a metal moments that are too large, or that the real one lacks, and can choose the wrong order."], "values": {"formation_energy_eV_per_atom": -0.155, "energy_above_hull_meV_per_atom": 50, "cohesive_energy_eV_per_atom": 4.65, "band_gap_eV": 0.0, "states_at_fermi_level_per_eV_per_atom": 0.24, "unenhanced_sommerfeld_coefficient_mJ_per_K2_per_mol_of_atoms": 0.56, "density_g_per_cm3": 8.77, "volume_Å3_per_atom": 11.66, "magnetic_order": "ferromagnetic", "kind_of_order_is_decided_in_this_method": true, "net_moment_μB_per_formula_unit": 5.89, "dimensions_of_bonding": 3, "is_polar": false, "nearest_neighbours_Å": {"Co–Fe": 2.47, "Co–Ge": 2.47}, "neighbours": {"Co": "4 Fe at 2.47 Å, 4 Ge at 2.47 Å and 6 Co (4 at 2.83 and 2 at 2.91 Å)", "Fe": "8 Co at 2.47 Å, 4 Ge at 2.83 Å and 2 Fe at 2.91 Å", "Ge": "8 Co at 2.47 Å, 4 Fe at 2.83 Å and 2 Ge at 2.91 Å"}, "lowest_mixture_of_other_formulas": [{"formula": "Fe2Co3Ge", "space_group": "P-3m1", "share_of_atoms": 0.75, "formation_energy_eV_per_atom": -0.208, "structure_is_from": "Alexandria"}, {"formula": "CoGe", "space_group": "Pnma", "share_of_atoms": 0.25, "formation_energy_eV_per_atom": -0.104, "structure_is_by_analogy": true}], "energy_above_that_mixture_meV_per_atom": 27}, "measured": ["Measured on Co2FeGe (Fm-3m): formation enthalpy -46.39 kJ/mol (powder, 298 K, high-temperature direct synthesis calorimetry).", "Measured on FeCo2Ge (Fm-3m): formation enthalpy -46 kJ/mol, or -0.12 eV per atom (give or take 0.022, at 298 K, by direct synthesis calorimetry).", "Measured on Co2FeGe (full-Heusler, Fm-3m): saturation moment per atom 1.385 μB.", "Measured on Co2FeGe (Heusler, Fm-3m): saturation moment per atom 1.48 μB.", "Measured on FeCo2Ge (Fm-3m): saturation moment per atom 1.427 μB (polycrystal, 1.8 K, VSM)."], "structure": {"cell": {"a": 4.003, "c": 2.91}, "sites": [["Co", "2e", 0, 0.5, 0.5], ["Fe", "1a", 0, 0, 0], ["Ge", "1c", 0.5, 0.5, 0]], "relaxed_in": "r²SCAN", "before_relaxation": {"source": "a calculated one from the Open Quantum Materials Database", "space_group": "P4/mmm", "cell": {"a": 4.004, "c": 2.948}, "sites": [["Co", "2e", 0, 0.5, 0.5], ["Fe", "1a", 0, 0, 0], ["Ge", "1c", 0.5, 0.5, 0]]}}, "notes_on_the_results": {"notes": ["The formation energy is relative to ferromagnetic fcc Co (lower in r²SCAN than its usual form), ferromagnetic bcc Fe and diamond Ge.", "The crystal lies 50 meV per atom above another structure of this formula, one from the Materials Project in space group Fm-3m. That structure has a formation energy of −0.205 eV per atom and 11.6 Å³ per atom, and is listed with 4 atoms in its primitive cell. On its own mesh of k-points, that structure's gap is zero in r²SCAN. The Materials Project or the COD lists a sample in that space group."]}, "run_times": {"relaxation_and_ground_state": ["The learned potential PET-OMat, first guess at the structure, which DFT may not use (4 atoms): 10 s on 4 vCPUs (AMD EPYC).", "r²SCAN single point, 11 runs: from 6 s (4 atoms, 180 k-points, spin-polarised) to 23 s (8 atoms, 504 k-points, spin-polarised, light settings) on 4 vCPUs (AMD EPYC), summing to 2.4 min.", "r²SCAN single point, 4 runs (spin-polarised): from 8 s (8 atoms, 8×8×8 k-mesh, light settings) to 17 s (8 atoms, 924 k-points) on 16 vCPUs (AMD EPYC), summing to 54 s.", "r²SCAN relaxation (4 atoms, 784 k-points, spin-polarised, 6 steps): 15 s on 4 vCPUs (AMD EPYC).", "r²SCAN relaxation, 4 runs (spin-polarised): from 15 s (4 atoms, 4,320 k-points, 4 steps) to 28 s (8 atoms, 8×8×8 k-mesh, 9 steps) on 16 vCPUs (AMD EPYC), summing to 80 s.", "r²SCAN single point, 2 runs (4 atoms, 882 k-points, spin-polarised, light settings): 90 s to 2.5 min each on 4 vCPUs (AMD EPYC).", "r²SCAN single point with band energies (4 atoms, 4,320 k-points, bands at 397 k-points, spin-polarised): 11 s on 16 vCPUs (AMD EPYC).", "Together these used 66 vCPU-minutes."]}}